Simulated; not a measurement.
{"formula": "K4WO5", "space_group": "P-1", "property": "spin–orbit splittings at the band edges", "method": {"name": "r²SCAN with spin–orbit coupling", "program": "our DFT code", "known_error": "In our tests on 11 semiconductors with no atom heavier than tellurium, r²SCAN's split-off energies were typically 5% under the measured ones (in Carrier and Wei, arXiv:cond-mat/0403409), while its gaps are usually too narrow, and its spin splittings have had only one test against measurement (Sakano et al., arXiv:1205.3005)."}, "notes": ["The bands, and so the gap, were made self-consistent with spin–orbit coupling, with no atom moved.", "The crystal has an inversion, which with time reversal keeps every level twofold, so no band's spins are split.", "Coordinates of k are in the reciprocal axes of the conventional cell.", "The remaining notes are on the crystal's structure and ground state.", "In a wide-gap oxide of Ti, V, Nb, Ta, Mo or W, the gap in r²SCAN is typically 0 to 15% below the measured edge of absorption, by our tests."], "caution": "The crystal's structure or ground state is in some doubt; see the notes after the results.", "structure": {"cell": {"a": 6.262, "b": 10.2, "c": 16.892, "alpha": 94.39, "beta": 92.46, "gamma": 96.2}, "sites": [["K", "2i", 0.0098, 0.0091, 0.179], ["K", "2i", 0.0583, 0.579, 0.4163], ["K", "2i", 0.0776, 0.1916, 0.0044], ["K", "2i", 0.0787, 0.349, 0.2184], ["K", "2i", 0.2304, 0.5385, 0.0574], ["K", "2i", 0.2457, 0.9538, 0.4284], ["K", "2i", 0.2669, 0.4073, 0.8519], ["K", "2i", 0.28, 0.1148, 0.6541], ["K", "2i", 0.4308, 0.9102, 0.0942], ["K", "2i", 0.4449, 0.1613, 0.29], ["K", "2i", 0.4466, 0.5006, 0.6791], ["K", "2i", 0.459, 0.2968, 0.4957], ["W", "2i", 0.0624, 0.7755, 0.5922], ["W", "2i", 0.2177, 0.7315, 0.2489], ["W", "2i", 0.3982, 0.7444, 0.9025], ["O", "2i", 0.037, 0.8827, 0.6836], ["O", "2i", 0.0496, 0.3088, 0.7127], ["O", "2i", 0.072, 0.1815, 0.499], ["O", "2i", 0.0888, 0.7578, 0.1461], ["O", "2i", 0.1387, 0.6362, 0.9238], ["O", "2i", 0.1851, 0.3367, 0.3804], ["O", "2i", 0.2119, 0.6287, 0.5815], ["O", "2i", 0.2715, 0.8968, 0.9264], ["O", "2i", 0.3238, 0.8833, 0.573], ["O", "2i", 0.342, 0.1578, 0.125], ["O", "2i", 0.3423, 0.5908, 0.2057], ["O", "2i", 0.3529, 0.9026, 0.2523], ["O", "2i", 0.3583, 0.7166, 0.3505], ["O", "2i", 0.3706, 0.6618, 0.8012], ["O", "2i", 0.4598, 0.3199, 0.013]], "relaxed_in": "r²SCAN", "starting_structure": "a calculated one from the Materials Project"}, "values": {"r²SCAN_gap_without_the_coupling_eV": 3.96, "r²SCAN_gap_with_the_coupling_eV": 3.96, "valence_top_at": "zone-boundary point k = (0, 0.5, −0.5)", "conduction_bottom_at": "Γ", "valence_spin_splitting_meV": 0, "valence_spin_splitting_coefficient_α_eV_Å": 0, "conduction_spin_splitting_meV": 0, "conduction_spin_splitting_coefficient_α_eV_Å": 0}, "ground_state": {"method": "r²SCAN", "program": "our DFT code", "energy_above_hull_meV_per_atom": 0, "magnetic_order": "none"}, "notes_on_the_results": {"notes": ["Without the coupling, neither edge is a threefold level that lies clear of the other bands, so no split-off energy is given.", "The remaining notes are on the crystal's structure and ground state.", "Only estimates put some other structures of this formula higher, so one may still be lower. They rest partly on a stored DFT result in VASP's r²SCAN+rVV10, shifted by a fit to the scale of our DFT code's r²SCAN, and partly on a structure that a learned potential relaxed, and DFT didn't."]}, "run_times": {"this_property": ["Our DFT code, r²SCAN+SOC single point with band energies (60 atoms, 12 k-points, with a search for the band edges over many further k-points): 1.9 min on 16 vCPUs (Intel Xeon)."]}}